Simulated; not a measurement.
{"property": "how strain changes a hop's barrier", "host": "In0.5Ga0.5As ordered in (001) planes", "formula": "InGaAs2", "defect": "an interstitial Pd", "symbol": "Pd_i", "method": "Plane-wave PAW DFT, in a supercell of 256 sites with one k-point away from Γ, Gaussian smearing of 0.01 eV and no symmetry, at 0 K and without vibrations, dispersion or spin–orbit coupling. The starts are the lowest form and the highest saddle of the lowest path for long-range travel that a search with elastic bands had found in r²SCAN, without strain and with an older build. r²SCAN relaxed the atoms to 0.005 eV/Å without strain, and to 0.01 at each strain of the series. The saddle, to twice those forces, came from a minimum-mode search that tested its curvature and order once but not its ends, and was mostly followed by relaxations across that mode and our own Newton steps along it. HSE06 and PBEsol each moved the atoms again, without strain. Each method has its own lattice and elastic constants, and its cutoff's middle is 450 eV in r²SCAN, 390 eV in HSE06 and 390 eV in PBEsol. Each relaxed cell was searched for lower electronic states. A strained one starts from the unstrained structure and magnetic order, so another form may come lower under strain. Dipoles come from the stress less the perfect supercell's, averaged over the defect's own symmetry.", "known_error": "This kind missed its check against measurements. The main methods missed five measured migration volumes, all small, by 93% of their mean size on average. Only one was in a host with a gap, germanium, where r²SCAN has the right sign but over twice the size. No saddle's anisotropy was checked. A migration volume can depend on the supercell's size, mostly in oxides and Ge. In r²SCAN a larger supercell changed 13 of 77 migration volumes by over 10% and 0.5 Å³, with a median of 19% among those. Ten of them were among the 32 in oxides, and two among the five in Ge.", "definitions": "Strain and stress are positive in tension. The conventional cell's a lies along x and its b in the plane of x and y, and tensors are listed as xx, yy, zz, yz, xz and xy. The elastic dipole is minus the formation energy's slope in the strain, with the atoms' chemical potentials fixed. The relaxation volume is that energy's slope in the pressure, where 1 Å³ is 6.24 meV/GPa. It's the crystal's change of volume at a fixed number of sites. An atom's listed neighbours are only its nearest, and may leave out bonds that are over about a tenth longer. This ordered cell's [1 0 0] is zinc blende's [1 1 0]. The barrier is the saddle's energy over the lowest form's, which needn't lie beside it, and leaves out the defect's formation. The migration dipole is the saddle's less the mean over the lowest form's orientations, and a positive migration volume means that pressure raises the barrier. Under biaxial strain the crystal is a film on the named plane with a free face, and under uniaxial stress a bar along the named direction with free sides, both by linear elasticity. Slopes are for the printed orientation under each equivalent plane or direction. The series takes at each sign the one that lowers the energy most, as if the defect could turn, and does so for the form and the saddle separately, so it gives the easiest copy of this hop, which needn't be enough for long-range travel. The barrier's slopes hold only while a strain splits the lowest form's orientations by less than kT.", "notes": ["Another saddle on the path lay within 0.15 eV of this one, and could become the highest under strain.", "Another form lay within 0.15 eV of the lowest, and could fall below it under strain.", "Another path's top lay within 0.15 eV of this saddle, and could come lower under strain.", "This charge needn't be the stable one at a given Fermi level.", "Without strain, one such path runs only within one plane, or any equivalent one, and the search found none as low that spreads further.", "At a biaxial strain of +2% in r²SCAN, the lowest form may have changed its form, as an atom moved 0.34 Å.", "At a biaxial strain of +2% in r²SCAN, the saddle may have changed its form, as an atom moved 0.46 Å and its energy is 19 meV higher than the stresses account for."], "host_crystal": {"space_group": "P-4m2", "a_b_c_Å": {"r²SCAN": [4.153, 4.153, 5.922], "HSE06": [4.16, 4.16, 5.926], "PBEsol": [4.144, 4.144, 5.903]}, "volume_per_atom_Å3": {"r²SCAN": 25.54, "HSE06": 25.64, "PBEsol": 25.35}, "bulk_modulus_GPa": {"r²SCAN": 64, "HSE06": 64, "PBEsol": 61}, "elastic_constants_in_r²SCAN_GPa": {"C11": 118, "C12": 25, "C13": 48, "C33": 99, "C44": 46, "C66": 24}, "band_gap_eV": {"r²SCAN": 0.3, "HSE06": 0.61}, "gap_under_pressure_meV_per_GPa": {"r²SCAN": 96.0, "HSE06": 103.9}}, "lowest_form": {"charge": 0, "net_spin_μB": 0, "structure_in_r²SCAN": {"point_group_within_0.04_Å": "m", "in_words": "One Pd lies between the sites, with 2 As at 2.57 Å, 1 Ga at 2.59 Å, 1 As at 2.80 Å, 2 In at 2.88 Å, 1 As at 2.96 Å and 2 In at 3.05 Å.", "nearest_atoms_Å": ["Pd 0.00 0.00 0.00", "As 0.14 2.21 -1.30", "As 0.14 -2.21 -1.30", "Ga 0.13 0.00 -2.58", "As -1.96 0.00 2.00", "In -1.94 2.10 0.36", "In -1.94 -2.10 0.36", "As 2.20 0.00 1.98", "In 2.19 -2.09 0.36", "In 2.19 2.09 0.36"]}, "Bader_charges_and_volumes_in_r²SCAN": "Pd -0.30 e and 20.4 Å³; the perfect host's As -0.80 e and 30.9 Å³; the perfect host's Ga +0.78 e and 17.3 Å³; the perfect host's In +0.83 e and 22.9 Å³", "elastic_dipole_eV": {"r²SCAN": [1.9, 4.9, 2.8, 0.0, 0.0, 0.0], "HSE06": [1.9, 4.2, 2.4, 0.0, 0.0, 0.0], "PBEsol": [1.6, 3.8, 1.9, 0.0, 0.0, 0.0]}, "relaxation_volume_Å3": {"r²SCAN": 8.0, "HSE06": 7.1, "PBEsol": 6.5}}, "saddle": {"charge": 0, "net_spin_μB": 0, "structure_in_r²SCAN": {"point_group_within_0.04_Å": "2", "in_words": "One Pd lies between the sites, with 1 Ga at 2.46 Å, 2 As at 2.48 Å, 2 As at 2.81 Å and 2 In at 2.99 Å.", "nearest_atoms_Å": ["Pd 0.00 0.00 0.00", "Ga -1.74 -1.74 0.00", "As 0.47 -1.91 -1.50", "As -1.91 0.47 1.50", "As 0.36 2.44 -1.35", "As 2.44 0.36 1.35", "In 0.38 0.30 -2.95", "In 0.30 0.38 2.95"]}, "Bader_charges_and_volumes_in_r²SCAN": "Pd -0.29 e and 20.0 Å³", "elastic_dipole_eV": {"r²SCAN": [5.0, 5.0, 4.8, 1.4, -1.4, -0.1], "HSE06": [4.6, 4.6, 4.6, 1.3, -1.3, -0.1], "PBEsol": [3.9, 3.9, 4.1, 1.1, -1.1, 0.0]}, "relaxation_volume_Å3": {"r²SCAN": 12.4, "HSE06": 11.5, "PBEsol": 10.4}}, "hop": {"largest_moves_between_its_ends": "Pd by (1.2, -1.2, 1.5) Å", "barrier_eV": {"r²SCAN": 0.2, "HSE06": 0.19, "PBEsol": 0.18}, "migration_dipole_eV": {"r²SCAN": [1.6, 1.6, 2.0, 1.4, -1.4, -0.1], "HSE06": [1.5, 1.5, 2.2, 1.3, -1.3, -0.1], "PBEsol": [1.2, 1.2, 2.2, 1.1, -1.1, 0.0]}, "migration_volume_Å3": {"r²SCAN": 4.4, "HSE06": 4.4, "PBEsol": 4.0}, "slopes_of_the_barrier": {"meV_per_%_of_biaxial_strain": {"(0 0 1)": {"r²SCAN": -13, "HSE06": -10, "PBEsol": -3}}, "meV_per_%_of_strain_under_uniaxial_stress": {"[1 0 0], [0 1 0]": {"r²SCAN": -6, "HSE06": -5, "PBEsol": -1}}}, "classical_rates_with_an_assumed_prefactor_of_1e13_per_s": {"at_400_°C": {"log10_of_hops_per_s": {"r²SCAN": 11.5, "HSE06": 11.6, "PBEsol": 11.7}, "factor_at_1_GPa_of_pressure": {"r²SCAN": 0.62, "HSE06": 0.62, "PBEsol": 0.65}, "range_of_the_methods_in_decades": 0.2}}}, "agreement_of_the_methods": "Each of the defect's volumes and slopes has 3 methods. Of the 4 that aren't close to zero, they agree on every sign, and their range is a median 18% of the largest size.", "series_in_r²SCAN": {"hydrostatic_pressure": {"volume_change_%": [-1.5, 0.0, 1.5], "pressure_GPa": [1.0, 0.0, -0.92], "lowest_form": {"change_in_formation_energy_meV": [48, 0, -52], "mean_distance_from_Pd_to_its_3_nearest_As_Å": [2.667, 2.648, 2.61]}, "saddle": {"change_in_formation_energy_meV": [75, 0, -74], "mean_distance_from_Pd_to_its_1_nearest_Ga_Å": [2.473, 2.458, 2.443]}, "barrier_eV": [0.225, 0.198, 0.176]}, "biaxial_strain_on_(0 0 1)": {"strain_%": [-2.0, -1.0, 0.0, 1.0, 2.0], "stress_GPa": [-2.09, -1.0, 0.0, 0.94, 1.8], "volume_change_per_unit_strain": 1.04, "lowest_form": {"change_in_formation_energy_meV": [77, 40, 0, -46, -98], "mean_distance_from_Pd_to_its_3_nearest_As_Å": [2.666, 2.666, 2.648, 2.612, 2.604]}, "saddle": {"change_in_formation_energy_meV": [94, 51, 0, -59, -134], "mean_distance_from_Pd_to_its_1_nearest_Ga_Å": [2.497, 2.477, 2.458, 2.435, 2.315]}, "barrier_eV": [0.214, 0.209, 0.198, 0.185, 0.162]}, "uniaxial_stress_along_[1 0 0]_unless_another_is_named": {"strain_%": [-1.0, 0.0, 1.0], "stress_GPa": [-0.98, 0.0, 0.93], "volume_change_per_unit_strain": 0.51, "lowest_form": {"direction": ["[1 0 0]", null, "[0 1 0]"], "change_in_formation_energy_meV": [4, 0, -37], "mean_distance_from_Pd_to_its_3_nearest_As_Å": [2.672, 2.648, 2.631]}, "saddle": {"change_in_formation_energy_meV": [22, 0, -31], "mean_distance_from_Pd_to_its_1_nearest_Ga_Å": [2.474, 2.458, 2.448]}, "barrier_eV": [0.217, 0.198, 0.204]}}, "run_times": ["r²SCAN relaxation and search for lower states of the perfect supercell, in the DFT code (256 atoms): 312 s on 32 vCPUs (AMD EPYC).", "r²SCAN relaxation and search for lower states, in the DFT code (257 atoms): 1,050 s on 32 vCPUs (AMD EPYC 9755).", "r²SCAN relaxations and searches for lower states under strain of the perfect supercell, in the DFT code, 4 runs (256 atoms): 576 to 941 s each on 32 vCPUs (AMD EPYC).", "r²SCAN relaxations and searches for lower states under strain, in the DFT code (257 atoms): 7,477 s on 32 vCPUs (Intel Xeon).", "r²SCAN saddle search and search for lower states, in the DFT code (257 atoms): 3,105 s on 32 vCPUs (AMD EPYC 9755).", "r²SCAN saddle searches and searches for lower states under strain, in the DFT code (257 atoms): 10,188 s on 32 vCPUs (AMD EPYC 9755).", "HSE06 relaxation and search for lower states of the perfect supercell, in the DFT code (256 atoms): 104 s on one H200.", "HSE06 relaxation and search for lower states, in the DFT code (257 atoms): 131 s on one H100.", "HSE06 saddle search and search for lower states, in the DFT code (257 atoms): 127 s on one H100.", "PBEsol relaxation and search for lower states of the perfect supercell, in the DFT code (256 atoms): 207 s on 32 vCPUs (AMD EPYC).", "PBEsol relaxation and search for lower states, in the DFT code (257 atoms): 544 s on 32 vCPUs (AMD EPYC 9755).", "PBEsol saddle search and search for lower states, in the DFT code (257 atoms): 459 s on 32 vCPUs (AMD EPYC 9755)."]}